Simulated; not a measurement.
{"formula": "RbAg2OsBr8", "space_group": "P-1", "property": "band gap", "method": {"name": "HSE06, without phonons or spin–orbit coupling", "program": "dft", "known_error": "In our one test on a magnet of a 4d or 5d metal HSE06's gap was about 2 eV wider than the measured one, and in 44 magnetic insulators of 3d metals it missed by 0.7 eV on average."}, "notes": ["Whether the gap is direct is judged in the zone of the magnetic cell, which is twice as large as the crystal's primitive cell and folds its bands.", "HSE06 with spin–orbit coupling isn't set up here for magnets.", "Spin–orbit coupling, which is left out, may change this gap.", "The remaining notes are on the crystal's structure and ground state.", "Without a U, r²SCAN+rVV10 can turn an insulating oxide or halide with moments into a metal.", "The magnetic orders were compared without spin–orbit coupling, which is strong on Os, and can change which is lowest.", "r²SCAN+rVV10 can give a metal moments that are too large, or that the real one lacks, and can choose the wrong order."], "caution": "The crystal's structure or ground state is in some doubt; see the notes after the results.", "values": {"band_gap_eV": 0.19, "gap_type": "direct", "least_direct_gap_eV": 0.19, "band_gap_with_spin_orbit_eV": null}, "structure": {"cell": {"a": 6.653, "b": 6.626, "c": 8.204, "alpha": 75.41, "beta": 85.27, "gamma": 86.97}, "sites": [["Rb", "1a", 0, 0, 0], ["Ag", "2i", 0.478, 0.4932, 0.7716], ["Os", "1g", 0, 0.5, 0.5], ["Br", "2i", 0.0221, 0.5452, 0.7901], ["Br", "2i", 0.1792, 0.826, 0.3877], ["Br", "2i", 0.3254, 0.295, 0.5285], ["Br", "2i", 0.4928, 0.211, 0.0649]], "relaxed_in": "r²SCAN+rVV10", "starting_structure": "a calculated one from the Alexandria database"}, "ground_state": {"method": "r²SCAN+rVV10", "program": "dft", "energy_above_hull_meV_per_atom": 42, "band_gap_eV": 0.0, "band_gap_with_spin_orbit_eV": 0.0, "magnetic_order": "antiferromagnetic"}, "notes_on_the_results": {"notes": ["The remaining notes are on the crystal's structure and ground state.", "The crystal's relaxation moved far from the starting structure.", "Spin–orbit coupling takes the ground state's density of states at the Fermi level from 0.33 to 0.40 per eV per atom."]}, "run_times": {"this_property": ["HSE06 single point with band energies, 3 runs (24 atoms, 18 k-points, spin-polarised): from 84 s (bands at 7 k-points) to 2.2 min (bands at 11 k-points) on 32 vCPUs (Intel Xeon), summing to 5.3 min.", "PBEsol+U single point, 6 runs (24 atoms, 6 k-points, spin-polarised): 25 to 41 s each on 4 vCPUs (Intel Xeon), summing to 3.3 min.", "PBEsol+U search for the lowest filling of the orbitals (24 atoms, 6 k-points, spin-polarised, light settings): 4.1 min on 4 vCPUs (Intel Xeon).", "Together these used 3.3 vCPU-hours."]}}